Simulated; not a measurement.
{"material": "amorphous La₅₅Al₄₀Ta₅ oxide", "nominal_atomic_percent": {"Al": 15.69, "La": 21.57, "O": 60.78, "Ta": 1.96}, "how_its_cells_were_made": "The learned potential PET-MAD-S 1.6 cooled 6 melts of about 102 atoms (starting temperature 3500 to 4300 K) at 77 to 94 K/ps, with its pressure corrected to DFT's, to 45% of their starting temperature, and then to 300 K in a few ps. VASP, in r²SCAN+rVV10 without spin, then relaxed each glass's atoms and volume at 0 K. Springs kept the hot anions from pairing. So fast a quench leaves more disorder than a real glass has, and the composition may really crystallise or unmix.", "cell": "Number 3 of 6. One cell's values scatter about the glass's.", "atoms_in_the_cell": {"Al": 16, "La": 22, "O": 62, "Ta": 2}, "structure": {"method": "A learned potential's quench, last relaxed in r²SCAN+rVV10 by our DFT code.", "cubic_cell_side_angstrom": 11.346, "positions_angstrom": {"Al": [[1.89, 10.9, 7.29], [2.24, 0.63, 9.71], [1.21, 3.74, 9.72], [9.58, 2.51, 9.46], [10.39, 4.94, 4.55], [5.38, 0.92, 9.95], [3.61, 9.21, 11.21], [10.43, 11.07, 9.21], [7.11, 6.58, 8.99], [5.91, 4.81, 2.54], [1.3, 5.02, 6.88], [6.53, 3.54, 8.69], [5.46, 2.01, 3.84], [3.86, 6.41, 7.08], [5.13, 11.19, 1.3], [6.52, 8.64, 10.43]], "La": [[8.62, 2.12, 3.58], [9.84, 5.22, 8.22], [0.94, 10.45, 0.94], [4.32, 5.69, 10.53], [1.4, 8.0, 8.97], [3.32, 2.58, 0.87], [1.17, 6.2, 1.51], [8.82, 8.59, 6.93], [0.05, 2.07, 6.1], [2.9, 0.17, 3.89], [0.06, 2.57, 1.47], [1.06, 8.02, 4.92], [8.52, 11.17, 0.7], [4.66, 7.94, 2.78], [5.06, 9.5, 7.61], [7.79, 0.85, 7.08], [6.5, 5.31, 5.82], [3.81, 2.41, 7.2], [2.97, 4.64, 4.3], [9.81, 7.89, 10.92], [8.9, 7.19, 3.03], [8.23, 4.66, 0.38]], "O": [[8.59, 6.13, 9.92], [1.14, 1.14, 11.11], [11.05, 5.05, 6.18], [10.08, 9.19, 2.06], [10.81, 3.53, 10.21], [10.5, 0.48, 2.18], [1.86, 1.26, 2.3], [10.57, 10.09, 10.65], [10.53, 7.56, 8.35], [9.82, 2.52, 7.71], [10.05, 8.87, 4.82], [6.68, 3.06, 7.0], [10.63, 3.26, 4.05], [5.04, 9.53, 10.26], [5.01, 5.7, 3.76], [8.32, 10.87, 3.31], [1.01, 5.1, 8.58], [7.04, 10.1, 6.15], [5.23, 2.65, 9.45], [7.03, 8.32, 4.09], [9.98, 6.01, 1.14], [10.02, 0.51, 4.98], [9.39, 0.92, 10.01], [6.48, 3.39, 3.44], [1.94, 9.22, 6.87], [6.28, 0.53, 0.1], [7.85, 9.14, 0.04], [7.16, 5.9, 2.03], [3.63, 10.14, 1.4], [8.06, 3.4, 9.56], [3.52, 7.02, 8.69], [3.79, 0.8, 10.73], [4.02, 2.39, 4.71], [0.7, 0.04, 8.52], [6.57, 0.92, 4.65], [6.1, 0.24, 8.47], [2.26, 9.9, 10.3], [5.14, 7.4, 6.45], [8.68, 5.3, 4.57], [4.78, 1.21, 2.41], [6.02, 5.21, 8.75], [1.9, 3.55, 6.2], [7.02, 8.4, 8.71], [9.42, 10.58, 7.87], [0.88, 10.11, 3.63], [8.96, 2.66, 1.43], [4.96, 4.33, 1.15], [6.24, 6.93, 10.64], [0.75, 7.7, 11.21], [3.63, 7.55, 0.53], [6.11, 10.09, 2.25], [11.2, 6.27, 3.71], [2.54, 7.19, 3.33], [4.71, 9.94, 4.5], [7.98, 6.34, 7.34], [4.27, 4.75, 6.63], [1.9, 0.68, 5.96], [3.31, 0.07, 8.18], [2.12, 4.41, 11.07], [2.22, 6.37, 6.28], [1.84, 4.08, 2.41], [2.11, 2.43, 8.96]], "Ta": [[6.62, 10.17, 4.19], [10.28, 10.43, 3.63]]}}, "density": {"method": "The volume that VASP's r²SCAN+rVV10 gave after the learned potential's quench.", "known_error": "It was 4% from the measured density (root mean square) in 45 oxide glasses and dense films.", "g_per_cm3": 5.5}, "thermal_conductivity": {"method": "Calculated by the harmonic theory of Allen and Feldman, in r²SCAN+rVV10 without spin, by our plane-wave PAW DFT code. That relaxed the cell's atoms again at its volume, to 0.003 eV/Å, and found its force constants by perturbation theory, at 500 eV and Γ. They were interpolated to 4×4×4 wavevectors, with the long-ranged forces of the Born charges. A mode's diffusivity sums its couplings to the others by the heat flux, and we gave that sum's delta function a Gaussian's standard deviation of 1 meV, which is four spacings of the lower half of the modes. The modes have Bose–Einstein statistics, and the structure is frozen at every temperature. Anharmonicity, the long free paths of sound waves, any electrons' heat and a film's interfaces are left out.", "known_error": "It usually reads low, and it failed its check on films. For about 55 bulk oxide glasses at room temperature, it gave a median 0.8 of the measured value, and 0.65 to 1.1 for eight in ten. About a quarter of those were measured as diffusivities, which we multiplied by our own heat capacities. For 19 oxide and nitride films the median was 0.8 too, but that range was 0.5 to 1.6, and it predicted the changes between one laboratory's films no better than assuming none. In–Zn and In–Ga–Zn oxides read 0.45 to 0.75, and no oxide of Hf or Zr could be checked. Other temperatures are nearly unchecked, and the cold values can be much lower still, as Si₃N₄'s was at 100 K.", "at_300_k_w_per_m_k": 0.791, "along_x_y_and_z_at_300_k_w_per_m_k": [0.822, 0.806, 0.746], "by_temperature_w_per_m_k": {"100 K": 0.414, "150 K": 0.563, "200 K": 0.668, "250 K": 0.741, "300 K": 0.791, "400 K": 0.854, "500 K": 0.888, "600 K": 0.909}}, "dielectric_response": {"method": "Perturbation theory in r²SCAN+rVV10 by our DFT code, on a shifted 2×2×2 mesh, with the ions' part from the harmonic modes at Γ. One soft mode can dominate that part in a cell.", "known_error": "These weren't themselves checked against measurements. In 356 oxide cells both constants were a median 2% above those of a method in VASP, whose static constant erred by about 25% against measured oxides. That one was 1.6 to 1.8 times too high for five of nine films with much La or Zr, and only 0.4 to 0.6 of the four highest measured constants, those of Nb₂O₅, SrTa₂O₆, LaLuO₃ and a bismuth borate.", "electronic_dielectric_constant": 3.78, "static_dielectric_constant": 20.9, "mean_born_charges_e": {"Al": 2.71, "La": 4.04, "O": -2.33, "Ta": 5.98}}, "run_times": ["r²SCAN+rVV10 relaxation, perturbation theory with a field and Allen–Feldman sums in our DFT code (102 atoms): 593 s on 16 vCPUs (AMD EPYC)."]}